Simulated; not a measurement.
{"material": "amorphous SiO₂/largely crystalline HfO₂ with an oxide layer of 50% Ba and 50% Dy", "family": "dipole layers between amorphous silica and largely crystalline hafnia", "design": {"dopant": "Dy", "codopant": "Ba", "share": 50}, "added_cations_1e14_per_cm2": {"Ba": 3.63, "Dy": 3.63}, "method": "Learned potentials made this structure. NEP89 quenched the two films, and PET-MAD relaxed them, and then, with every mass set to 25 u, melted the middle of the stack at 5000 K, held it at 3200 K for 4.5 ps, cooled it to 1400 K in 9 ps and then to 100 K, and relaxed it. r²SCAN in our DFT code at 500 eV (PAW, Γ point, dipole correction) then relaxed it for up to 12 steps, towards 0.12 eV/Å. Atoms tagged 0 stayed where the potentials put them, and those tagged 2 moved as one body. The undoped stacks' and crystalline oxides' values were calculated beforehand in our DFT code, with the same PAW files. A threshold shift is the vacuum step of a blank, which is the same stack with a layer of HfO₂, less this stack's. The learned potential is poor for open 4f shells, so it melted Y in place of Dy, and only the DFT relaxation tells the two apart. There Dy is trivalent, with its 4f electrons held in the core, so their levels are left out of the gap.", "check_against_measurements": "This method missed its check: for six elements, differences between mean shifts were 0.32 V off, where 0.25 was allowed and predicting no change gives 0.44. That supports a large change's direction, and not its size. The other quantities are unchecked. No measured shift was compared for Ba. Measured with Dy alone, in other stacks: about −0.25 V from a 1 nm cap, of which an unknown share reached the interface (Van Elshocht et al., Journal of Vacuum Science and Technology B 27, 209, 2009).", "limits": "There is no silicon channel, gate metal or fixed charge, and the layer was put at the interface by hand. The potentials have no explicit long-range electrostatics. PET-MAD's energies favour large dipoles more than r²SCAN's do, so it probably exaggerates differences between layers. The slab's free faces can set its gap. The melt's height is fixed by an assumed volume for each oxide, which the added thickness mostly repeats.", "note": "This is one small glass. Its step scatters from glass to glass by 0.6 to 1.2 V, depending on the layer, so only the mean of many is a prediction. A state's shares are as our DFT code divides it among the atoms, and another division would give other shares.", "caution": "Some of these results are doubtful; see the notes after them.", "zero_of_the_shifts": "The blank only adds HfO₂ to HfO₂, which should shift nothing, yet its vacuum step lies 0.26 ± 0.05 V from that of the stack with no layer, for an unknown cause. So the zero of these shifts is unsure by about that much, and those from the blank were mostly more negative than the measured ones.", "threshold_shift_of_all_cells_V": {"mean": -0.98, "standard_error": 0.08, "cells": 128, "mean_from_the_stack_with_no_layer": -0.715}, "r2SCAN": {"vacuum_step_hafnia_less_silica_eV": 0.048, "slab_gap_eV": 3.868, "highest_filled_state_shares": {"Si": 0.0, "O": 0.95, "Hf": 0.02, "Ba": 0.01, "Dy": 0.01}, "lowest_empty_state_shares": {"Si": 0.06, "O": 0.6, "Hf": 0.09, "Ba": 0.14, "Dy": 0.11}, "threshold_shift_V": -1.575, "largest_force_left_eV_per_angstrom": 0.266, "dopants": {"Ba": {"effective_coordination_number": 4.54, "oxygen_bond_angstrom": 2.633, "share_of_its_oxygens_on_Si": 0.5, "share_of_its_oxygens_on_Hf": 0.5}, "Dy": {"effective_coordination_number": 5.86, "oxygen_bond_angstrom": 2.272, "share_of_its_oxygens_on_Si": 0.23, "share_of_its_oxygens_on_Hf": 0.86}}, "Si_O_Si_bridges": 44, "oxygens_on_one_Si": 8, "O_O_bonds": 0}, "structure_from_the_learned_potentials": {"cell_angstrom": [10.5, 10.5, 30.0], "elements": "Si O O O O O O O O O Si O Si O O Si Si Si O O O O Si O O O O O Si O O Si O O O Si Si O O O O O O O O Si O Si O O Si Si Si O Si Si Si Si O O Si O O Si O O O Si O O Si O O O Hf Hf Hf O O Hf Hf O O O O Hf O O O Hf O O Hf O O O Hf O O Hf Hf Hf O Hf O O O O Hf O Hf O O O Hf Hf O O O O Hf O Hf O Hf O O O O Hf O O O O O O O Hf O O O O Hf Hf Ba Dy O O O O O Dy Dy O O Ba O Ba O O Ba Dy", "tags": "101111111000101100001001001001001111110001001000101111111000110011000111211211111111222211121212121221211221222221112122212122121222112111211222111111111111111111", "positions_angstrom": [[6.724, 4.085, 11.692], [1.604, 3.578, 8.897], [9.083, 1.649, 9.8], [0.51, 2.858, 11.165], [7.529, 5.416, 12.241], [8.161, 9.726, 10.147], [7.157, 0.244, 12.424], [6.148, 4.554, 10.235], [5.624, 9.279, 10.845], [5.848, 6.997, 9.26], [1.526, 3.075, 7.364], [8.261, 9.441, 5.633], [8.142, 1.535, 12.775], [1.726, 1.472, 7.299], [9.897, 6.726, 12.184], [0.672, 7.813, 12.073], [8.939, 3.014, 6.279], [4.393, 4.19, 7.306], [9.164, 0.213, 7.756], [5.529, 4.785, 6.248], [4.76, 1.144, 10.762], [5.599, 0.946, 6.462], [9.341, 0.075, 6.138], [0.472, 9.003, 13.077], [7.541, 5.536, 7.817], [2.897, 3.779, 6.7], [5.374, 3.419, 12.372], [0.413, 10.182, 5.876], [8.28, 0.438, 9.076], [2.068, 7.077, 12.587], [4.138, 5.215, 8.539], [7.196, 8.347, 6.265], [1.73, 5.128, 11.057], [7.604, 8.106, 12.13], [0.816, 0.386, 10.253], [10.288, 1.458, 10.85], [1.531, 9.512, 9.769], [6.152, 4.526, 15.209], [1.435, 9.415, 8.116], [3.192, 10.084, 6.228], [8.231, 4.339, 5.576], [9.634, 1.029, 12.271], [5.116, 2.912, 8.002], [6.744, 0.899, 8.791], [8.362, 6.705, 10.036], [7.1, 5.345, 6.258], [7.702, 2.66, 7.303], [7.386, 6.855, 8.761], [3.032, 9.602, 10.416], [7.171, 6.848, 5.577], [1.757, 3.63, 10.489], [5.028, 5.693, 9.817], [4.275, 2.23, 11.874], [7.762, 2.848, 11.865], [4.508, 10.188, 10.078], [8.349, 6.724, 11.663], [7.14, 9.474, 11.396], [1.708, 10.411, 6.86], [7.702, 8.119, 7.794], [9.097, 1.572, 5.487], [6.035, 6.165, 15.277], [3.056, 4.803, 13.393], [4.488, 10.1, 8.457], [6.295, 1.896, 7.6], [0.822, 8.247, 10.49], [4.989, 6.924, 14.39], [5.653, 8.899, 6.283], [4.717, 10.113, 6.848], [10.487, 3.394, 6.79], [3.131, 2.989, 11.019], [2.857, 5.73, 12.091], [4.157, 6.048, 11.138], [4.614, 6.011, 24.512], [1.046, 6.0, 20.804], [7.378, 8.165, 16.913], [6.053, 9.514, 22.986], [2.717, 1.526, 17.004], [1.046, 4.188, 18.936], [4.652, 2.216, 16.798], [7.72, 0.721, 20.372], [2.328, 7.779, 20.317], [3.579, 9.58, 20.764], [1.051, 2.421, 20.886], [6.35, 6.0, 20.759], [2.173, 6.013, 24.461], [0.803, 2.513, 22.981], [9.865, 9.513, 24.512], [4.938, 0.764, 22.695], [3.495, 6.081, 20.556], [5.004, 2.572, 19.106], [9.031, 1.051, 18.708], [10.187, 7.763, 22.698], [4.964, 9.569, 19.317], [4.94, 7.762, 22.699], [8.982, 9.365, 16.823], [10.189, 4.264, 22.696], [10.264, 2.559, 19.335], [2.173, 2.513, 24.454], [8.923, 5.96, 20.563], [8.719, 4.261, 24.09], [6.056, 2.513, 22.991], [7.67, 4.226, 20.41], [9.865, 6.012, 24.512], [7.713, 7.623, 20.352], [3.735, 8.004, 18.797], [4.939, 4.262, 22.698], [2.214, 0.76, 22.499], [6.458, 4.106, 18.695], [0.804, 6.014, 22.986], [2.173, 9.516, 24.459], [3.467, 4.26, 24.087], [7.424, 2.516, 24.468], [7.467, 4.258, 22.505], [6.28, 0.776, 18.944], [2.489, 4.332, 20.376], [10.315, 5.888, 18.941], [7.466, 0.768, 22.506], [1.21, 1.146, 18.544], [7.466, 7.762, 22.504], [4.614, 9.512, 24.51], [3.467, 0.761, 24.084], [8.989, 4.068, 18.783], [6.053, 6.012, 22.988], [6.286, 2.566, 20.807], [3.468, 7.761, 24.088], [7.423, 9.516, 24.459], [6.303, 9.549, 20.904], [2.217, 4.264, 22.5], [1.056, 9.636, 20.685], [8.718, 7.762, 24.088], [9.867, 2.511, 24.51], [10.187, 0.762, 22.694], [0.853, 7.649, 18.808], [8.835, 2.495, 20.788], [4.614, 2.51, 24.513], [3.583, 2.498, 20.596], [2.394, 10.494, 15.929], [2.41, 0.765, 20.41], [7.424, 6.014, 24.461], [2.215, 2.984, 15.722], [8.445, 6.87, 18.332], [2.216, 7.762, 22.504], [0.804, 9.513, 22.984], [8.719, 0.762, 24.089], [7.189, 1.166, 16.548], [4.209, 3.398, 14.723], [10.064, 5.4, 16.851], [3.923, 1.635, 13.319], [5.863, 6.391, 16.929], [8.756, 9.374, 20.184], [3.749, 0.729, 18.756], [10.291, 9.636, 18.672], [7.909, 5.04, 17.053], [7.619, 6.755, 15.372], [6.061, 9.462, 16.277], [0.679, 4.873, 14.752], [8.287, 1.775, 14.332], [0.009, 0.031, 14.776], [3.804, 4.186, 18.758], [6.404, 8.148, 18.819], [4.201, 9.298, 14.409], [4.973, 6.088, 18.936]]}, "structure_after_r2SCAN": {"cell_angstrom": [10.5, 10.5, 30.0], "elements": "Si O O O O O O O O O Si O Si O O Si Si Si O O O O Si O O O O O Si O O Si O O O Si Si O O O O O O O O Si O Si O O Si Si Si O Si Si Si Si O O Si O O Si O O O Si O O Si O O O Hf Hf Hf O O Hf Hf O O O O Hf O O O Hf O O Hf O O O Hf O O Hf Hf Hf O Hf O O O O Hf O Hf O O O Hf Hf O O O O Hf O Hf O Hf O O O O Hf O O O O O O O Hf O O O O Hf Hf Ba Dy O O O O O Dy Dy O O Ba O Ba O O Ba Dy", "tags": "101111111000101100001001001001001111110001001000101111111000110011000111211211111111222211121212121221211221222221112122212122121222112111211222111111111111111111", "positions_angstrom": [[6.653, 4.108, 11.653], [1.604, 3.578, 8.897], [9.098, 1.648, 9.782], [0.494, 2.933, 11.165], [7.451, 5.443, 12.252], [8.14, 9.725, 10.139], [7.139, 0.309, 12.366], [6.13, 4.587, 10.198], [5.585, 9.291, 10.831], [5.848, 6.997, 9.26], [1.526, 3.075, 7.364], [8.261, 9.441, 5.633], [8.076, 1.641, 12.694], [1.726, 1.472, 7.299], [9.814, 6.769, 12.193], [0.557, 7.878, 11.953], [8.939, 3.014, 6.279], [4.393, 4.19, 7.306], [9.164, 0.213, 7.756], [5.529, 4.785, 6.248], [4.655, 1.134, 10.713], [5.599, 0.946, 6.462], [9.341, 0.075, 6.138], [0.427, 9.118, 12.906], [7.541, 5.536, 7.817], [2.897, 3.779, 6.7], [5.336, 3.369, 12.296], [0.413, 10.182, 5.876], [8.28, 0.438, 9.076], [1.997, 7.251, 12.39], [4.138, 5.215, 8.539], [7.196, 8.347, 6.265], [1.696, 5.267, 10.909], [7.564, 8.154, 12.129], [0.847, 0.447, 10.274], [10.293, 1.515, 10.857], [1.472, 9.537, 9.757], [5.432, 4.647, 14.884], [1.435, 9.415, 8.116], [3.192, 10.084, 6.228], [8.231, 4.339, 5.576], [9.588, 1.123, 12.267], [5.116, 2.912, 8.002], [6.744, 0.899, 8.791], [8.34, 6.712, 10.046], [7.1, 5.345, 6.258], [7.702, 2.66, 7.303], [7.386, 6.855, 8.761], [2.981, 9.539, 10.406], [7.171, 6.848, 5.577], [1.729, 3.733, 10.477], [4.997, 5.714, 9.816], [4.198, 2.257, 11.793], [7.751, 2.923, 11.742], [4.449, 10.163, 10.07], [8.262, 6.754, 11.667], [7.093, 9.511, 11.376], [1.708, 10.411, 6.86], [7.702, 8.119, 7.794], [9.097, 1.572, 5.487], [5.209, 6.29, 14.783], [2.602, 4.834, 13.282], [4.488, 10.1, 8.457], [6.295, 1.896, 7.6], [0.64, 8.292, 10.366], [4.314, 6.938, 13.666], [5.653, 8.899, 6.283], [4.717, 10.113, 6.848], [10.487, 3.394, 6.79], [3.122, 3.094, 10.942], [2.768, 5.857, 12.053], [4.118, 6.044, 11.118], [3.606, 6.168, 24.056], [0.066, 6.159, 20.333], [6.366, 8.303, 16.495], [5.045, 9.671, 22.53], [1.807, 1.554, 16.647], [0.08, 4.33, 18.495], [3.792, 2.307, 16.525], [6.728, 0.882, 19.932], [1.352, 7.924, 19.862], [2.581, 9.706, 20.338], [0.064, 2.558, 20.432], [5.358, 6.158, 20.292], [1.164, 6.17, 24.005], [-0.206, 2.67, 22.524], [8.857, 9.67, 24.056], [3.93, 0.921, 22.238], [2.525, 6.238, 20.082], [4.053, 2.741, 18.669], [8.052, 1.201, 18.284], [9.179, 7.92, 22.242], [3.979, 9.709, 18.902], [3.931, 7.919, 22.243], [7.979, 9.488, 16.487], [9.18, 4.421, 22.24], [9.285, 2.71, 18.899], [1.164, 2.671, 23.998], [7.95, 6.113, 20.129], [7.71, 4.419, 23.633], [5.048, 2.67, 22.534], [6.695, 4.394, 19.96], [8.857, 6.17, 24.056], [6.725, 7.748, 19.917], [2.751, 8.159, 18.342], [3.93, 4.419, 22.242], [1.206, 0.918, 22.042], [5.495, 4.286, 18.235], [-0.205, 6.171, 22.53], [1.164, 9.674, 24.003], [2.458, 4.418, 23.63], [6.415, 2.673, 24.012], [6.458, 4.416, 22.049], [5.321, 0.907, 18.491], [1.522, 4.488, 19.923], [9.361, 6.04, 18.486], [6.458, 0.926, 22.049], [0.234, 1.267, 18.084], [6.457, 7.92, 22.048], [3.605, 9.669, 24.054], [2.458, 0.918, 23.628], [8.033, 4.224, 18.344], [5.044, 6.169, 22.532], [5.314, 2.721, 20.351], [2.459, 7.918, 23.631], [6.415, 9.674, 24.003], [5.306, 9.704, 20.457], [1.208, 4.422, 22.044], [0.057, 9.791, 20.245], [7.709, 7.92, 23.632], [8.858, 2.669, 24.053], [9.179, 0.92, 22.238], [-0.126, 7.81, 18.338], [7.855, 2.663, 20.342], [3.606, 2.668, 24.056], [2.597, 2.655, 20.139], [1.545, 10.51, 15.6], [1.43, 0.912, 19.99], [6.415, 6.171, 24.005], [1.446, 3.0, 15.341], [7.455, 6.974, 17.886], [1.207, 7.92, 22.048], [-0.205, 9.67, 22.528], [7.71, 0.92, 23.632], [6.345, 1.262, 16.126], [3.537, 3.397, 14.589], [9.171, 5.506, 16.394], [3.697, 1.657, 13.192], [4.8, 6.618, 16.365], [7.749, 9.519, 19.768], [2.788, 0.854, 18.375], [9.299, 9.786, 18.32], [7.022, 5.18, 16.597], [6.752, 6.926, 14.981], [5.142, 9.624, 15.764], [-0.134, 4.683, 14.369], [8.108, 1.944, 14.246], [-0.783, -0.33, 14.668], [2.837, 4.347, 18.3], [5.411, 8.279, 18.371], [3.251, 9.315, 13.939], [4.001, 6.244, 18.446]]}, "notes_on_the_results": {"known_limit": "Where our DFT code holds a lanthanide's 4f shell in the core, it uses pslibrary's PAW files with an added f projector. That projector was set by agreement with VASP, so a repeat in VASP isn't wholly independent. "}, "run_times": ["melt and quench of 2 cells with the learned potential PET-MAD, 64 runs (162 atoms): 2,044 to 5,319 s each on 4 vCPUs (AMD EPYC, Intel Xeon).", "r²SCAN relaxation in our DFT code, 128 runs (162 atoms): 120 to 1,355 s each on 16 vCPUs (AMD EPYC, Intel Xeon).", "HSE06 single point in our DFT code, 4 runs (162 atoms): 487 to 841 s each on 16 vCPUs (AMD EPYC)."]}